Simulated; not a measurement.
{"formula": "Ni3C", "space_group": "R-3c", "property": "vacancy", "of": {"defect": "C vacancy", "charge": 0}, "method": {"name": "r²SCAN supercell, relaxed in a fixed cell", "program": "dft", "known_error": "In 25 pure metals the vacancy's energy was 0.3 eV from the measured one on average and up to 1.1 eV off; no alloy or metallic compound was checked, and of magnetic compounds only two oxides, whose O vacancies were 0.3 and 0.9 eV too high."}, "notes": ["It is in a supercell of 96 atoms that repeats every 10.0 Å."], "caution": "Some of these results are doubtful; see the notes after them.", "structure": {"cell": {"a": 4.552, "c": 12.815}, "sites": [["Ni", "18e", 0.3274, 0, 0.25], ["C", "6b", 0, 0, 0]], "relaxed_in": "r²SCAN", "starting_structure": "a calculated one from the Materials Project"}, "values": {"formation_energy_with_its_atom_put_in_its_element_eV": 0.12, "the_same_with_no_atom_moved_eV": 0.42, "element_as": "graphite (space group P6_3/mmc)", "change_of_net_moment_muB": 0.0}, "ground_state": {"method": "r²SCAN", "program": "dft", "energy_above_hull_meV_per_atom": 76, "magnetic_order": "none"}, "notes_on_the_results": {"notes": ["Relaxing moves the nearest atoms: 6 Ni by 0.08 Å inwards on average.", "A learned potential (PET-OMat) gave DFT its first guess, and found no other low minimum by pushing the atoms around this vacancy.", "The crystal lies above a mixture that has elemental C, so C's chemical potential in it may be above the element's, which would raise the energy by as much."]}, "run_times": {"this_property": ["The learned potential PET-OMat, relaxations of a supercell with a vacancy (95 atoms, 1 defect position): 53 s on 16 vCPUs (AMD EPYC).", "r²SCAN relaxation in a fixed cell, 2 runs (3×3×3 k-mesh): 2.1 min (95 atoms, 4 steps) and 2.4 min (96 atoms, 5 steps) on 16 vCPUs (AMD EPYC).", "r²SCAN single point, 5 runs: from 42 s (8 atoms, 2,160 k-points) to 7.5 min (95 atoms, 180 k-points) on 16 vCPUs (AMD EPYC), summing to 16 min.", "r²SCAN single point (8 atoms, 324 k-points): 13 s on 4 vCPUs (AMD EPYC).", "Together these used 5.7 vCPU-hours.", "Its runs, timed or not, include those on the perfect crystal, but not any shared ones behind its element's energy."]}}